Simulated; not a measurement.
{"formula": "NiInAtO6", "space_group": "P4_2nm", "property": "refractive index and optical absorption", "method": {"name": "r²SCAN+U by independent particles, moved to HSE06's gap, without excitons, local fields, phonons or spin–orbit coupling", "program": "dft", "known_error": "Our tests don't cover a spectrum that fails its checks."}, "notes": ["HSE06 can hold up moments and open a false gap in a compound that is really a metal, as many with one d electron or a mixed valence are.", "The remaining notes are on the crystal's structure and ground state.", "Nearly all the compounds of At from which the hull is built are copies of like elements' compounds, so a missing competing phase is likelier than usual.", "Spin–orbit coupling, left out unless a result names it, is strong in At. In our r²SCAN tests it raised four astatides' formation energies by 0.2 eV per At atom, lowered KAtF₄'s by as much, and narrowed the astatides' gaps by up to 0.9 eV.", "In our tests on oxides of divalent Mn or Ni, the gap in r²SCAN with a U was mostly too narrow, by up to 1.8 eV.", "r²SCAN+U can choose the wrong magnetic order, or give one to a crystal that really has none."], "caution": "Some of these results are doubtful; see the notes after them.", "values": {"refractive_index_at_589_nm": null, "onset_of_direct_absorption_at_1_per_μm_eV": null}, "structure": {"cell": {"a": 4.794, "c": 9.575}, "sites": [["Ni", "2a", 0, 0, 0], ["In", "2a", 0, 0, 0.3313], ["At", "2a", 0, 0, 0.6663], ["O", "4c", 0.1862, 0.1862, 0.8304], ["O", "4c", 0.198, 0.198, 0.5094], ["O", "4c", 0.203, 0.203, 0.1609]], "relaxed_in": "r²SCAN+U (U = 2.4 eV on Ni)", "starting_structure": "a guess, made by putting other elements into another crystal's structure, with its cell estimated from like compounds, by learned potentials and a fit to DFT's volumes"}, "ground_state": {"method": "r²SCAN+U", "program": "dft", "energy_above_hull_meV_per_atom": 82, "magnetic_order": "antiferromagnetic"}, "notes_on_the_results": {"notes": ["The unshifted direct gap is under 0.15 eV. The dipoles grow as one over that gap, and a shift doesn't shrink them, so the absorption near the edge can be far too high. So none of the figures in these notes is given as a value.", "Optical spectrum by independent particles, in the DFT code with r²SCAN+U, without excitons, local fields, phonons or spin–orbit coupling. Every transition is moved up by 0.72 eV, which makes the least direct gap 0.83 eV, as in HSE06. The band gap in HSE06 is 0.81 eV, and without phonons nothing is absorbed between the two.", "The transition across r²SCAN+U's least direct gap is forbidden or nearly so: its Kane energy 2|p|²/m is under 0.01 eV. The first one at that point whose mean Kane energy is 1 eV or more lies 1.77 eV higher.", "Averaged over polarisations, absorption reaches 1 per μm (10⁴ cm⁻¹) at 0.84 eV, which is 0.03 eV above the band gap of 0.81 eV, and 10 per μm at 1.97 eV. At 589 nm (2.10 eV) it is 14 per μm.", "The polarisations' onsets lie close together: their spread, from where one reaches 1 per μm to where all do, is 0.04 eV.", "Up to 8 eV, the mean ε₂, smoothed by 0.1 eV, has peaks of 1.4 at 1.1 eV, 5.3 at 2.5 eV and 2.1 at 5.4 eV.", "With the ions held, the mean permittivity is 6.55 in the static limit, for a long-wave index of 2.56 and a birefringence of 0.052. At 589 nm the mean refractive index is 2.86 (2.89 across c and 2.83 along c), with a birefringence of 0.057. That photon's energy lies above the direct gap, so the index there is the real part of a complex one, and can change fast with the wavelength. The mean index doesn't rise from 656 nm to 486, where it is 2.84 and 2.41, so it has no Abbe number.", "Sunlight (AM1.5G) offers 53.9 mA/cm² above the band gap of 0.81 eV, of which a film 500 nm thick on a mirror, with no reflection at its front, absorbs 50.3. With only the radiative loss of a perfect absorber with that gap, the film's efficiency would be 24.3%.", "The shift exceeds the gap that it corrects, so the strength of the absorption near the edge is uncertain. In a magnet one shift for all transitions is crude, and those within an ion's own shell, which colour many such crystals, are missing. With At, spin–orbit coupling could lower the edge by anything from almost nothing to about 1.2 eV, and no value from this spectrum is corrected for that. If p, d or f levels of At form a band edge, spin–orbit coupling mixes them, which can brighten a weak or forbidden transition, though not one that parity forbids.", "The order of its spins splits polarisations that the given structure makes alike, so the spread of the onsets is unsure, and the birefringence may owe something to that order.", "The remaining notes are on the crystal's structure and ground state.", "The ground state's band edges weren't searched for again with spin–orbit coupling, so its gap with that may be too wide."]}, "run_times": {"this_property": ["HSE06 single point with band energies, 3 runs (36 atoms, 20 k-points, spin-polarised): from 2.6 min to 3.2 min (both of those: bands at 8 k-points) on 32 vCPUs (Intel Xeon), summing to 8.5 min.", "PBEsol+U single point, 2 runs (36 atoms, 6 k-points, spin-polarised): 43 to 61 s each on 4 vCPUs (Intel Xeon).", "PBEsol+U search for the lowest filling of the orbitals (36 atoms, 6 k-points, spin-polarised, light settings): 43 s on 4 vCPUs (Intel Xeon).", "r²SCAN+U single point with independent-particle optics, 2 runs (36 atoms, 224 k-points, spin-polarised): 4.8 min (1 k-point for the optics, 61 empty bands) and 64 min (119 empty bands, k·p interpolation between the k-points) on 16 vCPUs.", "Together these used 23 vCPU-hours."]}}